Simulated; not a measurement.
{"formula": "C4H8ClN5", "space_group": "P-1", "property": "Bader charges", "method": {"name": "r²SCAN+rVV10, with Bader's analysis of the density", "program": "our DFT code", "known_error": "In our tests on over 100 crystals, our DFT code's and VASP's mean charges of an element differed by 0.01 e in the median, and by about 0.3 e at most, in perchlorates, where our DFT code's match a calculation with all the electrons."}, "notes": ["Sites are numbered by element in the order of the structure's list, and are given only where an element's atoms differ by 0.05 e or more.", "A Bader charge is not an oxidation state: in a salt it's usually smaller, and in an alloy it also counts how the atoms share the space.", "Our own script averages the atoms' charges, and gives any maximum of the density on a bond between two like atoms of a non-metal or metalloid to those atoms.", "The remaining notes are on the crystal's structure and ground state.", "In a crystal of molecules, the gap in r²SCAN+rVV10 was typically 35 to 45% narrower than by G₀W₀ in our tests."], "caution": "The crystal's structure or ground state is in some doubt; see the notes after the results.", "structure": {"cell": {"a": 5.274, "b": 7.901, "c": 9.35, "alpha": 67.73, "beta": 77.37, "gamma": 69.88}, "sites": [["C", "2i", 0.0231, 0.3649, 0.3382], ["C", "2i", 0.0372, 0.9474, 0.8532], ["C", "2i", 0.0817, 0.8527, 0.7375], ["C", "2i", 0.2888, 0.789, 0.5157], ["H", "2i", 0.0641, 0.0896, 0.7978], ["H", "2i", 0.1631, 0.0442, 0.0828], ["H", "2i", 0.151, 0.5489, 0.3888], ["H", "2i", 0.1878, 0.2986, 0.1329], ["H", "2i", 0.1909, 0.8618, 0.9355], ["H", "2i", 0.2971, 0.514, 0.2122], ["H", "2i", 0.4365, 0.0785, 0.6179], ["H", "2i", 0.5016, 0.7642, 0.3085], ["N", "2i", 0.0621, 0.2697, 0.2364], ["N", "2i", 0.1516, 0.6659, 0.5346], ["N", "2i", 0.1649, 0.4842, 0.3095], ["N", "2i", 0.2583, 0.8858, 0.6156], ["N", "2i", 0.4659, 0.8257, 0.392], ["Cl", "2i", 0.4028, 0.3261, 0.9141]], "relaxed_in": "r²SCAN+rVV10", "starting_structure": "a measured one from the Crystallography Open Database"}, "values": {"mean_charges_e": {"C": 1.16, "H": 0.35, "N": -1.33, "Cl": -0.77}, "charges_of_unlike_sites_e": {"C1": 1.78, "C2": -0.04, "C3": 1.21, "C4": 1.69, "H1": 0.05, "H2": 0.09, "H3": 0.51, "H4": 0.52, "H5": 0.12, "H6": 0.5, "H7": 0.5, "H8": 0.49, "N1": -1.37, "N2": -1.31, "N3": -1.35, "N4": -1.3, "N5": -1.33}, "mean_basin_volumes_Å3": {"C": 6.2, "H": 4.0, "N": 15.2, "Cl": 35.5}}, "ground_state": {"method": "r²SCAN+rVV10", "program": "our DFT code", "energy_above_hull_meV_per_atom": 69, "magnetic_order": "none"}, "notes_on_the_results": {"notes": ["The remaining notes are on the crystal's structure and ground state.", "Its volume ends 5% smaller and its cell's a ends 7% shorter than in the measured structure from which it began. The calculation leaves out thermal and zero-point expansion."]}, "run_times": {"this_property": ["Our DFT code, r²SCAN+rVV10 single point with Bader charges (36 atoms, 140 k-points): 24 s on 16 vCPUs (Intel Xeon)."]}}